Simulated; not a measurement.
{"formula": "La2CuZrO6", "space_group": "P2_1/m", "property": "magnetic ground state among collinear orders", "method": {"name": "r²SCAN+U (U = 3 eV on Cu)", "program": "dft", "known_error": "It can choose the wrong order, or give one to a crystal that really has none, and on three antiferromagnets of divalent Cu in our tests, r²SCAN with a U made the strongest coupling 1.3 to 1.9 times the measured one. Its competing phases and elements may have used any of our builds. Put on one zero, their energies agreed within 0.13 meV per atom in nine of ten, but about one magnetic run in fifty ended in another state."}, "notes": ["The moments are spins alone, and a site's is that within a sphere whose radius is about 0.4 of its atom's shortest bond.", "A label such as Cu1 counts that element's sites, in the structure's order.", "In our tests on ten oxides and oxychlorides of divalent Cu, the gap in r²SCAN with a U missed measured ones by 0.4 eV on average, and was from 1.0 too narrow to 0.4 too wide."], "caution": "Some of these results are doubtful; see the notes after them.", "structure": {"cell": {"a": 7.847, "b": 7.853, "c": 8.632, "beta": 91.67}, "sites": [["La", "2e", 0.2087, 0.25, 0.2394], ["La", "2e", 0.229, 0.25, 0.8049], ["La", "2e", 0.719, 0.25, 0.2292], ["La", "2e", 0.7163, 0.25, 0.7916], ["Cu", "2a", 0, 0, 0], ["Cu", "2b", 0.5, 0, 0], ["Zr", "2c", 0, 0, 0.5], ["Zr", "2d", 0.5, 0, 0.5], ["O", "2e", 0.0826, 0.25, 0.5395], ["O", "2e", 0.4706, 0.25, 0.4133], ["O", "2e", 0.5298, 0.25, 0.0136], ["O", "2e", 0.9692, 0.25, 0.9657], ["O", "4f", 0.0523, 0.5565, 0.7314], ["O", "4f", 0.2486, 0.5533, 0.4289], ["O", "4f", 0.2508, 0.0328, 0.0428], ["O", "4f", 0.4381, 0.0539, 0.7274]], "relaxed_in": "r²SCAN+U (U = 3 eV on Cu)", "starting_structure": "a calculated one from the Materials Project"}, "values": {"magnetic_order": "antiferromagnetic", "kind_of_order_is_decided_in_this_method": true, "net_moment_μB_per_formula_unit": 0.0, "site_moments_μB": {"Cu1": [0.63, -0.63], "Cu2": [0.63, -0.63]}, "list_of_orders": [{"order": "spins opposed in all of the Cu1–Cu1 pairs at 3.94 Å, all of the Cu1–Cu2 pairs at 3.93 Å, all of the Cu2–Cu2 pairs at 3.94 Å and all of the Cu1–Cu1 pairs at 8.61 Å", "energy_meV_per_magnetic_atom": -116}, {"order": "the ground state's order (spins opposed in all of the Cu1–Cu1 pairs at 3.94 Å, all of the Cu1–Cu2 pairs at 3.93 Å, all of the Cu2–Cu2 pairs at 3.94 Å and none of the Cu1–Cu1 pairs at 8.61 Å)", "energy_meV_per_magnetic_atom": -115}, {"order": "spins opposed in all of the Cu1–Cu1 pairs at 3.94 Å, half of the Cu1–Cu2 pairs at 3.93 Å, all of the Cu2–Cu2 pairs at 3.94 Å and all of the Cu1–Cu1 pairs at 8.61 Å", "energy_meV_per_magnetic_atom": -92}, {"order": "parallel spins", "energy_meV_per_magnetic_atom": 0}]}, "ground_state": {"method": "r²SCAN+U", "program": "dft", "energy_above_hull_meV_per_atom": 24}, "notes_on_the_results": {"notes": ["By their coarse meshes of k-points, the list's energies can be several meV off.", "Spins are opposed in all of the Cu1–Cu2 pairs at 3.92 Å and in all of the Cu1–Cu1 pairs at 3.93 Å. The spins form alternating (110) layers, 2.8 Å apart. The pairs that O bridges at over 140° are Cu–O–Cu at 3.93 Å (154 to 165°), all opposed.", "This is the lowest state found from 26 collinear starts. The list's distances and energies, per Cu, are from rougher runs with fewer k-points, on the structure relaxed from parallel spins. With the two compared states relaxed and with the full k-points, this state lies 122 meV per Cu below parallel spins. The order that is lowest in the list has no final run to set against this one, so the pattern of the opposed spins is in doubt. The list leaves out further states, from −92 up.", "The electrons with a U may settle in several states, and this is the lowest that a search found in this cell."]}}